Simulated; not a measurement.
{"formula": "Mg3WN4", "space_group": "Pmn2_1", "property": "second-order optical susceptibility", "method": {"name": "r²SCAN perturbation theory to third order, for the electrons at low frequency with the ions held", "program": "The DFT code, with our own scripts for the figures over directions", "known_error": "In our tests on 17 crystals with gaps over 1.5 eV in r²SCAN, a main entry was typically 15% from the one measured with infrared light and at worst 3 times it, in NaNO₂, and small entries were far rougher."}, "notes": ["The response has local fields but no excitons, and keeps r²SCAN's own gap, which is about 4.2 eV on its k-mesh, though a mesh can miss the band edges.", "d is half of χ⁽²⁾, in Voigt's notation with x, y and z along a, b and c. Symmetry, and Kleinman's at low frequency, gives the entries that aren't listed, and all change sign in the inverted crystal.", "A powder's d is Kurtz and Perry's root mean square over orientations, which ignores phase matching. The largest d is a size, without its sign.", "The values leave out spin–orbit coupling.", "The remaining notes are on the crystal's structure and ground state.", "The gap in r²SCAN is typically 20 to 30% too narrow, by our tests."], "values": {"powder_d_pm_per_V": 3.23, "largest_d_with_pump_and_harmonic_polarised_alike_pm_per_V": 3.85, "light_polarised_for_that_d": "at θ = 56° from z and φ = 0° from x", "d_pm_per_V": {"d31": 3.49, "d32": 3.29, "d33": -0.97}, "refractive_indices_for_light_polarised": {"along a": 2.137, "along b": 2.098, "along c": 2.175}, "miller_ratio_pm_per_V": 0.071}, "structure": {"cell": {"a": 6.734, "b": 5.821, "c": 5.244}, "sites": [["Mg", "2a", 0, 0.1622, 0], ["Mg", "4b", 0.2477, 0.3312, 0.4994], ["W", "2a", 0, 0.8295, 0.4911], ["N", "2a", 0, 0.1361, 0.5978], ["N", "2a", 0, 0.8271, 0.1378], ["N", "4b", 0.2308, 0.6772, 0.5986]], "relaxed_in": "r²SCAN", "starting_structure": "a calculated one from the Open Quantum Materials Database"}, "ground_state": {"method": "r²SCAN", "program": "dft", "energy_above_hull_meV_per_atom": 0, "magnetic_order": "none"}, "notes_on_the_results": {"notes": ["Miller's ratio is the powder's d over the cube of the mean linear susceptibility. The run bounds its own numerical error at 0.04 pm/V in an entry of d."]}, "run_times": {"this_property": ["r²SCAN DFPT Raman tensors and χ⁽²⁾ with their ground state (16 atoms, 3×3×3 k-mesh, 144-point k-mesh for the field's response in a reduced basis): 9.6 min on 16 vCPUs (Intel Xeon)."]}}